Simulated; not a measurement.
{"formula": "Ti3V3Ir2", "space_group": "R32", "property": "magnetic moments under pressure", "method": {"name": "r²SCAN, from cells of slightly less and more volume with the shape and atoms relaxed, at 0 K", "program": "dft", "known_error": "In our tests of r²SCAN on three strongly magnetic metals, the net moment's fall with pressure was within 12% of the measured one in two of them, but three times too small in YFe₂, and in 29 crystals whose d ln m/d ln V was 1 or more, another meta-GGA found no magnetic order in half, and typically differed by a factor of two in the rest."}, "notes": ["The values leave out spin–orbit coupling."], "caution": "The crystal's structure or ground state is in some doubt; see the notes after the results.", "structure": {"cell": {"a": 6.913, "c": 8.427}, "sites": [["Ti", "9d", 0.7511, 0, 0], ["V", "9e", 0.2498, 0, 0.5], ["Ir", "6c", 0, 0, 0.2533]], "relaxed_in": "r²SCAN", "starting_structure": "a calculated one from the Open Quantum Materials Database"}, "values": {"log_moment_slope_with_log_volume": 6.59, "hydrostatic_bulk_modulus_GPa": 196}, "ground_state": {"method": "r²SCAN", "program": "dft", "energy_above_hull_meV_per_atom": 58, "magnetic_order": "antiferromagnetic"}, "notes_on_the_results": {"notes": ["With 2% less and more volume (steps of 0.02 in ln V), and the shape and atoms relaxed, in the same magnetic order, the pressure changes by +4.09 and −3.73 GPa, which is a bulk modulus of 196 GPa. Each 1% of volume changes a by 0.34% and c by 0.31%.", "The integral of the spin density's size, which is 0.39 μB per atom, changes by −13.21% when squeezed and by +13.16% when stretched, so d ln m/d ln V is 6.59.", "The remaining notes are on the crystal's structure and ground state.", "Only some starts reach its moments, and DFT often gives such a metal moments that the real one lacks, so this one's may not be real."]}, "run_times": {"this_property": ["r²SCAN relaxation in a fixed cell, 5 runs (16 atoms, 7×7×7 k-mesh, spin-polarised): from 61 s (1 step) to 2.1 min (4 steps) on 16 vCPUs (Intel Xeon), summing to 8.5 min."]}}